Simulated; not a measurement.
{"formula": "Sr4Zr3O10", "space_group": "Pbca", "property": "elastic stiffness", "method": {"name": "r²SCAN, from the stresses under strains of about 1% with the atoms relaxed, at 0 K", "program": "dft", "known_error": "In our tests of r²SCAN on semiconductors and insulators without moments, the bulk modulus was typically 6% from the measured one (167 crystals), and the shear modulus 4%, mostly too high (57)."}, "notes": ["The constants are the independent ones, in Voigt's notation, with x along a and y in the plane of a and b.", "The first three moduli are a polycrystal's, as Hill's means of Reuss's and Voigt's bounds, and they give the sound speeds and the Debye temperature. The hydrostatic bulk modulus is a single crystal's, in the limit of zero pressure. The minimum conductivity is Cahill's estimate of what vibrations alone would carry in the same solid fully disordered, at high temperature, and isn't the crystal's.", "An elastically stable crystal can still have unstable vibrations.", "The remaining notes are on the crystal's structure and ground state.", "The gap in r²SCAN is typically 20 to 30% too narrow, by our tests."], "caution": "The crystal's structure or ground state is in some doubt; see the notes after the results.", "values": {"bulk_modulus_GPa": 144, "shear_modulus_GPa": 73.1, "young_modulus_GPa": 187, "poisson_ratio": 0.28, "elastically_stable": true, "elastic_constants_GPa": {"C11": 229, "C12": 100, "C13": 108, "C22": 229, "C23": 93.5, "C33": 233, "C44": 74.2, "C55": 74.9, "C66": 89.2}, "density_g_per_cm3": 5.27, "hydrostatic_bulk_modulus_GPa": 144, "bulk_modulus_bounds_GPa": [144, 144], "shear_modulus_bounds_GPa": [72.5, 73.6], "universal_anisotropy_index": 0.08, "bulk_over_shear_modulus": 1.97, "young_moduli_along_x_y_z_GPa": [162, 173, 171], "linear_compressibilities_along_x_y_z_per_TPa": [2.22, 2.47, 2.27], "longitudinal_sound_speed_km_per_s": 6.76, "transverse_sound_speed_km_per_s": 3.72, "mean_sound_speed_km_per_s": 4.15, "debye_temperature_K": 506, "minimum_lattice_thermal_conductivity_W_per_m_K": 1.3}, "structure": {"cell": {"a": 5.817, "b": 5.832, "c": 29.125}, "sites": [["Sr", "8c", 0.0047, 0.0291, 0.4299], ["Sr", "8c", 0.0099, 0.5289, 0.794], ["Zr", "4a", 0, 0, 0], ["Zr", "8c", 0.0014, -0.0013, 0.1417], ["O", "8c", 0.0629, 0.5197, 0.288], ["O", "8c", 0.0717, 0.5177, 0.5704], ["O", "8c", 0.2133, 0.7132, 0.9894], ["O", "8c", 0.2137, 0.7138, 0.1506], ["O", "8c", 0.2149, 0.7146, 0.8689]], "relaxed_in": "r²SCAN", "starting_structure": "a calculated one from the Materials Project"}, "ground_state": {"method": "r²SCAN", "program": "dft", "energy_above_hull_meV_per_atom": 5, "magnetic_order": "none"}, "notes_on_the_results": {"notes": ["The remaining notes are on the crystal's structure and ground state.", "Learned potentials relaxed some other structures of this formula and put them higher, and DFT didn't calculate them, so one may still be lower."]}, "run_times": {"this_property": ["r²SCAN relaxation in a fixed cell for the elastic constants, 2 runs (68 atoms, 25 k-points, 6 steps): 41 s to 3.0 min each on 16 vCPUs (AMD EPYC).", "r²SCAN relaxation in a fixed cell for the elastic constants, 4 runs (68 atoms, 25 k-points): from 5 s (6 steps) to 6 s (7 steps) on one H100 GPU, summing to 23 s.", "r²SCAN relaxation in a fixed cell for the elastic constants (68 atoms, 25 k-points, 4 steps): 2.3 min on 4 vCPUs (Intel Xeon 6975P-C).", "Together these used 68 vCPU-minutes and 23 s of an H100."]}}